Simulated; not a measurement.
{"film": "amorphous InGaZnO₄ of low density (5.24 g/cm³)", "defect": "one added H", "method": "Plane-wave PAW DFT in VASP 6.6.1, with the potentials In_d, Ga_d_GW, Zn, O and H, at 450 eV, in a periodic amorphous cell of about 72 metal atoms, made self-consistent at the one k-point (¼, ¼, ¼). Each run begins with a rough one in PBEsol, which in a charged cell gives a BRMIX warning, as it starts from neutral atoms. Every run is a single point at a structure that r²SCAN relaxed in our DFT code, in a cell that a learned potential had quenched. A defect's structure is a minimum from a search about one site. It needn't be the lowest there, nor its charge the stable one. The cell has one defect for about 100 O, and a uniform background cancels any charge. Its O are matched to the perfect film's by the least movement, which also names any vacant site, and a distance from the defect is from the nearest of that site and its H. r²SCAN and LAK are meta-GGAs, and HSE06 is a screened hybrid. A quadrupole coupling, as NMR sees it, is C_Q = eQV_zz/h, where V_zz is the largest principal value in size of the electric field gradient at the nucleus, with the atoms at rest and no spin. η is that tensor's asymmetry, from 0 to 1, and near 1 the sign of C_Q means little. Q is 2.85783 for ²H, −25.58 for ¹⁷O, 772 for ¹¹⁵In, 107 for ⁷¹Ga and 122 for ⁶⁷Zn, in mb (Pyykkö, Mol. Phys. 116, 1328, 2018), the last good to 8%. The cores are frozen, so their polarisation is left out. The atoms described are any H, any hydroxyl's O, the nearest metal to any H on metal and, where electrons are trapped, the nearby metal or pair of metals whose spheres gain most s electrons in r²SCAN. Beside an H, those must also match the metals that hold the electrons in our DFT code. If that leaves no O or no metal, the most changed one is added, which is that within 4 Å whose 1s level the defect moves most, up or down. In, Ga and Zn count as bonded to O within 2.65, 2.35 and 2.5 Å, and to H within 2.45, 2.2 and 2.25, and H to O within 1.3.", "film's_making": "The film is modelled by 8 cubic, periodic and stoichiometric cells of 168 atoms, with no surface and no hydrogen of their own. A learned potential cooled each from a melt, at 10 K/ps from 1,900 to 700 K, in a swollen box that it then released, which left it less dense, with wider voids. r²SCAN relaxed the cells to zero pressure, though a cube keeps a shear stress of about 1 GPa, and aged them: it put a vacancy (neutral, and +2) or a proton at each O, or a hydride beside each metal atom, relaxed, undid that and relaxed again, and kept any form that was over 0.04 eV lower with no O–O or metal–metal bond. A wider search can still find lower ones. A sputtered or ALD film isn't made so, and its structure may differ.", "known_errors": "Against PySCF's r²SCAN with all electrons in 11 small molecules, the gradients at In, Ga and Zn were on average 10 to 12% too small with the usual potentials, and 2 to 4% with semicore ones, which free the next s and p shells. With either they were about 4% too small at O, and 3% too large at H. In four cells of amorphous InGaZnO₄, semicore potentials raised In's by 10%, Ga's by 9% and Zn's by 4%. No value here is corrected for that. In five defects' cells with the usual potentials, a cutoff of 600 eV or four k-points moved an element's in r²SCAN by under 1% on average. No larger cell was tried, and no second code has repeated a film.", "lab_check": "Against seven measured couplings of Zn, Ga and O in crystalline oxides and hydroxides, r²SCAN's median miss was 20%, which misses our bar of 15%, LAK's 20% and HSE06's 18%. r²SCAN's were 20 to 26% too small at three Ga, 43% at the one Zn, and up to 17% too large at three O. With semicore potentials, which we tried afterwards, its median miss was 18%. We found none at In or H, or in a film.", "series": "Quadrupole couplings: added H atoms in amorphous InGaZnO₄ of low density (5.24 g/cm³)", "cell": {"name": "cell 5, site 151", "atoms_with_no_defect": "In24 Ga24 Zn24 O96", "side_Å": 13.19, "film's_density_g/cm³": 5.24}, "charge": "+1", "hydrogen_is": "a hydroxyl", "atoms_within_4_Å_of_the_defect_or_described_below,_by_their_numbers_in_this_cell,_xyz_in_Å": "H 168: 0.00 0.00 0.00; O 158: 0.13 0.97 0.01; O 96: -0.59 -1.70 1.21; Zn 65: -1.49 1.57 1.22; Zn 51: 0.03 -0.43 2.48; O 151: 0.50 -1.83 -1.87; In 12: 2.35 1.48 -0.05; In 10: -0.20 1.63 -2.24; O 131: 2.70 -0.83 0.15; O 81: -2.77 0.28 0.56; Ga 42: 1.67 -2.28 -0.58; O 76: -1.66 0.16 -2.41; Ga 25: -1.13 -1.55 -2.69; O 143: -0.53 1.36 2.98; In 23: -2.64 -1.95 0.81; O 103: 1.72 2.22 -1.91; O 118: -1.79 2.84 -1.42; O 152: 2.29 2.10 1.94; O 84: 1.77 -0.63 3.15; O 108: 1.72 -3.33 0.92; In 18: -3.32 1.18 -1.66; O 94: 0.84 0.30 -3.79", "about_this_form": ["A wider search in r²SCAN has since found a lower form at this site and charge.", "The film doesn't go back once this defect is undone, so its changes include a lasting rearrangement."], "nuclei": [{"nucleus": "²H of atom 168", "is": "a hydroxyl's H", "neighbours_(and_how_many_O_each_metal_has)": "nearest O at 0.975 and 2.17 Å; its O has Zn at 2.11 Å (4 O), In at 2.28 Å (6 O), In at 2.37 Å (6 O)", "C_Q_MHz": {"r²SCAN": 0.272, "LAK": 0.271, "HSE06": 0.273}, "η": {"r²SCAN": 0.02, "LAK": 0.02, "HSE06": 0.02}}, {"nucleus": "¹⁷O of atom 158", "is": "a hydroxyl's O", "neighbours_(and_how_many_O_each_metal_has)": "Zn at 2.11 Å (4 O), In at 2.28 Å (6 O), In at 2.37 Å (6 O); H at 0.975 Å", "from_the_defect_Å": 0.97, "in_the_perfect_film": "Zn at 2.03 Å (4 O), Ga at 2.13 Å (5 O), In at 2.23 Å (6 O), In at 2.29 Å (6 O)", "moved_from_there_Å": 0.32, "in_the_perfect_film_in_r²SCAN": {"C_Q_MHz": -1.86, "η": 0.49}, "C_Q_MHz": {"r²SCAN": -5.89, "LAK": -6.24, "HSE06": -5.87}, "η": {"r²SCAN": 0.4, "LAK": 0.35, "HSE06": 0.41}}, {"nucleus": "¹¹⁵In of atom 12", "is": "the most changed metal within 4 Å", "neighbours": "O at 2.09, 2.10, 2.15, 2.28, 2.34 and 2.40 Å; nearest metal Zn at 3.17 Å", "from_the_defect_Å": 2.78, "in_the_perfect_film": "O at 2.10, 2.12, 2.15, 2.23, 2.29 and 2.38 Å; nearest metal Zn at 3.14 Å", "moved_from_there_Å": 0.11, "in_the_perfect_film_in_r²SCAN": {"C_Q_MHz": -188, "η": 0.93}, "C_Q_MHz": {"r²SCAN": -242, "LAK": -240, "HSE06": -254}, "η": {"r²SCAN": 0.86, "LAK": 0.85, "HSE06": 0.87}}], "other_atoms_within_4_Å": {"columns": "the atom (and its neighbours), its distance from the defect in Å, C_Q in MHz in the perfect film in r²SCAN, the same here in r²SCAN, LAK and HSE06, and η here in r²SCAN", "rows": ["O 96 (In2Zn, was In2GaZn) 2.17 2.41 2.55 2.35 2.68 0.81", "Zn 65 (4 O) 2.48 18.4 -23.4 -23.9 -24.5 0.37", "Zn 51 (4 O) 2.52 25.5 28.5 29.1 29.4 0.42", "O 151 (Ga2Zn) 2.66 5.55 -6.46 -6.10 -6.70 0.67", "In 10 (6 O) 2.78 -289 -304 -302 -319 0.53", "O 131 (In3Ga) 2.83 -2.30 -1.46 -1.41 -1.47 0.24", "O 81 (In2GaZn) 2.84 2.84 2.13 2.02 2.17 0.34", "Ga 42 (4 O, was 5 O) 2.88 11.7 -22.3 -22.4 -23.4 0.22", "O 76 (In2Ga) 2.93 -4.12 4.51 4.08 4.81 0.90", "Ga 25 (4 O) 3.30 18.3 17.2 17.2 17.8 0.21", "O 143 (In2Zn2) 3.32 4.25 3.85 3.60 4.04 0.21", "In 23 (5 O) 3.38 184 -200 -199 -213 0.93", "O 103 (In3) 3.40 2.72 3.37 3.06 3.56 0.06", "O 118 (In2Zn2) 3.64 -1.91 -1.92 -1.82 -1.96 0.69", "O 152 (In2Zn2) 3.67 2.38 2.70 2.66 2.79 0.51", "O 84 (In2Zn2) 3.67 -0.72 0.99 0.92 1.01 0.41", "O 108 (In3Ga) 3.86 2.53 2.66 2.50 2.77 0.17", "In 18 (6 O) 3.89 -250 -218 -218 -227 0.53", "O 94 (In2Zn2) 3.90 1.65 2.00 1.91 2.07 0.93"]}, "run_times": ["r²SCAN ground state, with core levels and field gradients, in VASP, 2 runs (168 to 169 atoms): 524 to 764 s each on 16 vCPUs (Intel Xeon).", "LAK ground state, with core levels and field gradients, in VASP (169 atoms): 544 s on 16 vCPUs (Intel Xeon).", "HSE06 ground state, with core levels and field gradients, in VASP (169 atoms): 3,341 s on 16 vCPUs (AMD EPYC)."]}